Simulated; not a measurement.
{"formula": "ZrO2", "space_group": "P2_1/c", "property": "point defect", "of": {"defect": "Ge on Zr's site"}, "method": {"name": "HSE06 supercell at one k-point, with the atoms relaxed from where r²SCAN left them after a search in PBEsol, and corrected for its size, with r²SCAN's changes of energy in a larger supercell of 144 atoms", "program": "VASP 6.6.1, with our DFT code for the band gap and the permittivities, and pydefect 0.10.1 for the correction", "known_error": "This sort of defect wasn't checked systematically, but donors' levels deeper than 0.1 eV were 0.3 eV from measured ones on average, and anion vacancies' 0.5 eV; those tests had no larger supercell and no relaxation in the hybrid. This method failed a later check on impurities of many sorts, though it would have passed without the cases in Ge. It missed 11 of 52 measured levels, and we allowed at most a fifth. With each missed one put at a band edge, it was off by 17% of the gap on average, and a guess of mid-gap by 24%. That leaves out 54 more, which it hadn't settled or hadn't been run for. Of the 33 in hosts other than Ge it missed 2, and was off by 9%, against that guess's 24%."}, "notes": ["Charges from +2 to −2 were calculated, in a supercell of 72 atoms whose images lie 9.6 Å apart. There, at one mean-value k-point, away from Γ, VASP relaxed 48 defect structures with PBEsol, and then, with r²SCAN, the best at each charge that the defect held. A relaxation stops, often at its first step in the second functional, once it is predicted to gain under 4 meV more in the first or 8 meV in the second, and that gain is counted. One that runs out of steps may have up to 50 meV left. The size correction (after Kumagai and Oba) uses a static permittivity of 17 to 23 by axis.", "An electron that might trap itself beside it wasn't sought. This Ge has no valence electron left to give once the defect's charge is 0, so at +2 the further holes are on the host's atoms. Only the nearest neighbours are listed, so longer bonds may be left out.", "The remaining notes are on the crystal's structure and ground state.", "The gap in r²SCAN is typically 20 to 30% too narrow, by our tests."], "caution": "Some of these results are doubtful; see the notes after them.", "values": {"host_band_gap_eV": 5.26, "stable_charges": [2, 0, -2], "transition_levels": [{"charges": "+2/0", "above_valence_band_eV": 0.99, "below_conduction_band_eV": 4.27}, {"charges": "0/-2", "above_valence_band_eV": 3.72, "below_conduction_band_eV": 1.53}]}, "structure": {"cell": {"a": 5.154, "b": 5.225, "c": 5.332, "beta": 99.41}, "sites": [["Zr", "4e", 0.2239, 0.0422, 0.2903], ["O", "4e", 0.0503, 0.7427, 0.5222], ["O", "4e", 0.4313, 0.1674, 0.6551]], "relaxed_in": "r²SCAN", "starting_structure": "a measured one from the Crystallography Open Database"}, "ground_state": {"method": "r²SCAN", "program": "our DFT code", "energy_above_hull_meV_per_atom": 0, "magnetic_order": "none"}, "notes_on_the_results": {"notes": ["VASP then relaxed the perfect cell and five of the defect's structures in HSE06, on the same lattice. The perfect cell's atoms moved by up to 0.01 Å, which gained 0.03 eV, and the defect's structures were given the same moves beforehand. The valence-band top is the perfect cell's highest level, moved by r²SCAN's step from its k-point to the true top. The gap of 5.26 eV is HSE06's by our DFT code on r²SCAN's structure, plus the 0.05 eV by which relaxing widened it at the cell's k-point.", "With r²SCAN, VASP also relaxed the states that are stable or nearly so in a larger supercell, of 144 atoms whose images lie 12.5 Å apart, and corrected them likewise. That changed their energies by +0.07 eV at +2, +0.03 eV at +1, +0.02 eV at 0, +0.02 eV at −1 and 0.00 eV at −2. HSE06 wasn't run in that cell, and its energies at those charges are given the same changes.", "As the Fermi level rises through the gap, the defect's charge goes from +2 to 0, then −2. (+2/0) lies 0.99 eV above the valence-band top and 4.27 eV below the conduction-band bottom. It takes more than one electron at once (negative U), and there the charge +1 lies 0.41 eV higher. (0/−2) lies 3.72 eV above the valence-band top and 1.53 eV below the conduction-band bottom. It takes more than one electron at once (negative U), and there the charge −1 lies 0.27 eV higher.", "Counting from the valence-band top, the study from r²SCAN's energies, in HSE06's gap of 5.21 eV on r²SCAN's structure, has (+2/0) at 0.82 eV; (0/−2) at 3.74 eV.", "At a charge of 0, it has 6 O at 1.87 to 2.20 Å, where Zr had 7 O at 2.05 to 2.27 Å (of which 1 O is now 2.86 Å away). At a charge of −2, it has 3 O at 1.95 to 2.05 Å, where Zr had 7 O at 2.05 to 2.27 Å (of which 4 O are now 2.58 to 2.70 Å away), and lies 0.3 Å off the site. At a charge of +2, it has 6 O at 1.85 to 2.08 Å, where Zr had 7 O at 2.05 to 2.27 Å (of which 1 O is now 2.73 Å away), and lies 0.5 Å off the site, and one O atom has moved 1.1 Å off its site, and two O have formed a bond of 1.47 Å.", "The defect's own relaxation in HSE06 gained 0.04 eV at +2, 0.04 eV at +1, 0.01 eV at 0, 0.04 eV at −1 and 0.03 eV at −2.", "The following capture's numbers are only for information, and aren't settled, since one of its two states isn't counted as stable. At a charge of −2 the defect can capture a hole from the valence-band top, which frees 3.45 eV. The atoms then move, by 1.8 amu^½ Å in mass-weighted distance, and give 1.15 eV to phonons, so the emission peaks at 2.29 eV. Of that relaxation, 0.31 eV is the correction for the cell's size, mostly for the ions' polarisation beyond it. The motion and its forces are only those within the cell. By the forces that set off that motion, the phonons' mean energy is 66 meV, and so the Huang–Rhys factor is 17. That makes the band 0.65 eV wide at half its height in the cold, and 0.70 eV at 300 K. The two states' parabolas cross 1.1 eV up, which is the classical barrier to capture without light. Any error in HSE06's gap passes into these energies. This capture is at the level (−1/−2), 3.45 eV above the valence-band top and 1.81 eV below the conduction-band bottom. That isn't among the levels above, since the state at a charge of −1 misses being stable by 0.27 eV where it comes nearest. In that state, with one unpaired electron and 48% of the atoms' spin on one Ge, it has 4 O at 1.86 to 2.47 Å, where Zr had 7 O at 2.05 to 2.27 Å (of which 3 O are now 2.44 to 2.75 Å away), and lies 0.3 Å off the site.", "In the study in r²SCAN, but for the move of the valence-band top to HSE06's, the last hole at a charge of +2 is bound hardly more deeply, if at all, than one that traps itself in the perfect crystal, which gains 0.38 eV with its self-interaction avoided. So it may belong or pass to the host, and that charge may not be stable. HSE06 often makes so wide a gap too narrow, by a few tenths of an eV or, in the widest, by over 2 eV, so levels may lie further from one edge or both than is given, and one just inside the true gap may be missed.", "The functionals r²SCAN, HSE06 and DD-RSH-CAM agree that this defect can turn positive (a donor level) or negative (an acceptor level), and that it is stable at a charge of +2, 0 and −2. A level counts here however deep it is, and needn't dope the crystal. Further charges may be stable in r²SCAN. Of the levels that can be compared, (+2/0) differs most: r²SCAN, HSE06 and DD-RSH-CAM put it 16%, 19% and 27% of the way up their gaps, and differ by 11% of the gap. These results aren't independent: each hybrid starts from r²SCAN's structures and spins and tries no other charge, and r²SCAN takes HSE06's band edges.", "Across a series of dopants on Zr's site in this crystal, r²SCAN, HSE06 and DD-RSH-CAM mostly agree on the trend of the levels that all three give as values. Among 13 dopants, 30 pairs of those levels have the same charges and lie at least 5% of the gap apart in some functional, and all three put 29 of these pairs in the same order. That leaves out any level that one of them doesn't settle, on which they may agree less. On whether a dopant can turn positive, negative, both or neither anywhere in the gap, they agree for 10 of the 10 whose stable charges all three give."]}, "run_times": {"this_property": ["Our DFT code, r²SCAN single point (12 atoms, 72 k-points): 8 s on 4 vCPUs (AMD EPYC).", "Our DFT code, HSE06 single point with band energies (12 atoms, 40 k-points, bands at 5 k-points): 29 s on 16 vCPUs (AMD EPYC).", "Our DFT code, r²SCAN single point with band energies (12 atoms, 126 k-points, bands at 4 k-points): 7 s on 4 vCPUs (AMD EPYC).", "Our DFT code, r²SCAN DFPT Γ-point phonons, permittivity and Born charges with their ground state (12 atoms, 72 k-points, further k-points of its own for the field's response): 28 s on 16 vCPUs (Intel Xeon).", "pydefect, finite-size charge corrections, 66 runs: 1 to 5 s each on 4 vCPUs, summing to 2.7 min.", "Its runs, timed or not, include those on the perfect crystal, and the semilocal search for the defect's structures."]}}